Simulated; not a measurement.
{"formula": "Ba2ZrIrO6", "space_group": "Fm-3m", "property": "magnetocrystalline anisotropy and orbital moments", "method": {"name": "r²SCAN with spin–orbit coupling, by second variation with a local stand-in for r²SCAN's exchange–correlation kernel in the spins' response", "program": "dft", "known_error": "On 20 ferromagnetic metals in our tests, given their measured structures and orders, it had the measured easy direction for 15 and the anisotropy constant within a factor of two for 10, but another order can reverse its sign."}, "notes": ["These values belong to the calculated collinear order, which may well not be the real one, and another order would have others.", "The finest k-mesh has 343 points, with 85 empty bands and a smearing of 0.1 eV.", "By its cubic symmetry the crystal has no anisotropy of second order.", "The remaining notes are on the crystal's structure and ground state.", "Without a U, r²SCAN can turn an insulating oxide or halide with moments into a metal.", "The magnetic orders were compared without spin–orbit coupling, which is strong on Ir, and can change which is lowest.", "r²SCAN can give a metal moments that are too large, or that the real one lacks, and can choose the wrong order."], "caution": "The crystal's structure or ground state is in some doubt; see the notes after the results.", "structure": {"cell": {"a": 8.203}, "sites": [["Ba", "8c", 0.25, 0.25, 0.25], ["Zr", "4a", 0, 0, 0], ["Ir", "4b", 0.5, 0.5, 0.5], ["O", "24e", 0.2545, 0, 0]], "relaxed_in": "r²SCAN", "starting_structure": "a calculated one from the Alexandria database"}, "values": {"anisotropy_constant_MJ_per_m3": null}, "ground_state": {"method": "r²SCAN", "program": "dft", "energy_above_hull_meV_per_atom": 2, "magnetic_order": "ferromagnetic"}, "notes_on_the_results": {"notes": ["None of the figures below is given as a value, since it is an oxide or a halide that comes out as a metal, which is often false and then spoils the anisotropy.", "Spin–orbit coupling is added to the collinear state by second variation. In r²SCAN the spin moments within atomic spheres are Ir 0.46, O 0.07 μB. The net spin moment gives μ₀M = 0.08 T.", "Orbital moments within atomic spheres, in second variation, with the spins along a, and positive where parallel to the atom's spin: Zr −0.003; Ir 0.224; O 0.012 μB.", "The remaining notes are on the crystal's structure and ground state.", "The Ir ions lie on a symmetry axis and, by a rough count from the net moment, may have their d level partly filled. Uniform strains that split it led to no clearly lower state, but no run started from a Jahn–Teller distortion that alternates from ion to ion. So r²SCAN could have missed a gap that needs such a distortion, or an order of the orbitals or charges.", "Spin–orbit coupling takes the ground state's largest spin moment from 0.45 to 0.25 μB."]}, "run_times": {"this_property": ["r²SCAN single point with force-theorem magnetic anisotropy (10 atoms, 7×7×7 k-mesh, spin-polarised): 28 s on 4 vCPUs (AMD EPYC)."]}}